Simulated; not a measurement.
{"formula": "SrP2O6", "space_group": "P2_1/c", "property": "large polarons", "method": {"name": "r²SCAN, by Fröhlich's model and Feynman's solution of it, from the band masses, the Born charges and the vibrations at Γ", "program": "dft", "known_error": "In our tests on six simple semiconductors and halides, the electrons' coupling lay within 20% of the value that follows from measurements in five (listed by Devreese, arXiv:cond-mat/0004497) and was half of it in CuCl (whose measured phonon we took from memory), and holes, edges of d or f bands and compounds of Pb, Bi or Po weren't tested."}, "notes": ["Masses are in electron masses, at the polar phonons' energy from each band edge, and α is the Fröhlich coupling. The model leaves out short-range forces, which can trap a carrier whatever its α.", "The remaining notes are on the crystal's structure and ground state.", "The gap in r²SCAN is typically 20 to 30% too narrow, by our tests."], "caution": "Some of these results are doubtful; see the notes after them.", "values": {"electron_frohlich_coupling": 3.19, "electron_polaron_binding_meV": 169, "electron_polaron_mass_m_e": 1.0, "hole_frohlich_coupling": 13.3, "hole_polaron_binding_meV": null, "hole_polaron_mass_m_e": null, "mean_longitudinal_polar_phonon_meV": 51}, "structure": {"cell": {"a": 4.505, "b": 10.923, "c": 10.41, "beta": 91.67}, "sites": [["Sr", "4e", 0.0294, 0.1926, 0.0138], ["P", "4e", 0.0698, 0.5125, 0.7834], ["P", "4e", 0.4358, 0.6519, 0.2071], ["O", "4e", 0.0175, 0.121, 0.6431], ["O", "4e", 0.0411, 0.5141, 0.6398], ["O", "4e", 0.1012, 0.6109, 0.1693], ["O", "4e", 0.395, 0.0279, 0.3306], ["O", "4e", 0.4695, 0.6732, 0.348], ["O", "4e", 0.4985, 0.2485, 0.8858]], "relaxed_in": "r²SCAN", "starting_structure": "a calculated one from the Materials Project"}, "ground_state": {"method": "r²SCAN", "program": "dft", "energy_above_hull_meV_per_atom": 7, "magnetic_order": "none"}, "notes_on_the_results": {"notes": ["ε∞ is 2.45 and ε₀ is 6.39, and 1/ε∞ − 1/ε₀, as a mean over directions, is 0.250. The longitudinal polar modes that screen most lie between 17 and 156 meV. One mean stands for them only roughly.", "Electrons, at Γ: the conductivity mass is 0.51, and α uses ⟨√m⟩² = 0.51. Summed over the polar modes, α is 3.19, and with a mean phonon of 51 meV the length √(ħ/2mω) is 12.1 Å. The polaron is bound by 169 meV, and its mass is 1.0.", "Holes, at Γ: the conductivity mass is 7.8, and α uses ⟨√m⟩² = 8.8. Summed over the polar modes, α is 13.25, and with a mean phonon of 51 meV the length √(ħ/2mω) is 2.9 Å. The polaron is bound by 1100 meV, and its mass is 4000. The polaron's binding and mass count as no value, since so strongly coupled a carrier may well trap itself and hop, which a large polaron's model doesn't describe.", "The remaining notes are on the crystal's structure and ground state.", "The crystal lies 7 meV per atom above another structure of this formula, a measured one (COD 8104077) in space group P2_1/c too but with its atoms arranged differently."]}, "run_times": {"this_property": ["r²SCAN DFPT Γ-point phonons, permittivity and Born charges with their ground state (36 atoms, 20 k-points, further k-points of its own for the field's response): 71 s on 16 vCPUs (Intel Xeon).", "r²SCAN single point with band energies (36 atoms, 20 k-points, bands at 105 k-points): 29 s on 16 vCPUs (Intel Xeon).", "Together these used 27 vCPU-minutes."]}}